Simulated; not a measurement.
{"formula": "KVO3", "space_group": "Pbcm", "property": "relaxed structure and ground state", "method": {"name": "PBE", "program": "dft", "in_general": "The crystal is relaxed with density functional theory in a plane-wave PAW code, using PBE, a GGA functional, with spin. DFT starts from a learned potential's guess (PET-MAD or PET-OMat) where that lies near the starting structure, and from the starting structure too where the guess goes far. A few collinear magnetic orders are tried wherever a moment survives, and the relaxation keeps the starting symmetry unless such an order lowers it. All this is at 0 K, for perfectly ordered crystals, without zero-point energy, spin–orbit coupling, a Hubbard U or long-range dispersion forces."}, "values": {"volume_Å3_per_atom": 16.82, "density_g_per_cm3": 2.73, "formation_energy_eV_per_atom": -2.366, "band_gap_eV": 3.01, "least_direct_gap_eV": 3.03, "magnetic_order": "none"}, "structure": {"cell": {"a": 5.355, "b": 10.931, "c": 5.746}, "sites": [["K", "4d", 0.0572, 0.1049, 0.25], ["V", "4d", 0.484, 0.8377, 0.25], ["O", "4c", 0.4103, 0.25, 0], ["O", "4d", 0.1755, 0.853, 0.25], ["O", "4d", 0.3798, 0.4724, 0.25]], "relaxed_in": "PBE", "starting_structure": "a measured one from the Crystallography Open Database", "before_relaxation": {"space_group": "Pbcm", "cell": {"a": 5.176, "b": 10.794, "c": 5.68}, "sites": [["K", "4d", 0.0643, 0.1046, 0.25], ["V", "4d", 0.4765, 0.8383, 0.25], ["O", "4c", 0.4112, 0.25, 0], ["O", "4d", 0.1602, 0.8514, 0.25], ["O", "4d", 0.3893, 0.4759, 0.25]]}}, "measured": ["Measured at an unlisted temperature: a = 5.176 Å, b = 10.794 Å and c = 5.680 Å (Hawthorne and Calvo, Journal of Solid State Chemistry 22, 157, 1977; COD 1527491). The relaxed volume is 6.0% larger. In the measured cell, the relaxed fractional coordinates put every atom within 0.09 Å of its measured place."], "notes_on_the_results": {"notes": ["Relaxed KVO₃: space group Pbcm, 20 atoms in the primitive cell, 16.82 Å³ per atom, 2.73 g/cm³", "Neighbours: K has 10 O at 2.75 to 3.46 Å [2 more O at 4.07 Å]. V has 4 O (1 at 1.64, 1 at 1.66 and 2 at 1.82 Å) [VO₄ tetrahedron, uneven bonds, angles 104 to 111°]. O1 has 2 V at 1.82 Å (144° apart) and 2 K at 2.86 Å. O2 has 1 V at 1.66 Å and 4 K (1 at 2.83, 1 at 2.98 and 2 at 3.17 Å). O3 has 1 V at 1.64 Å and 4 K (1 at 2.75, 1 at 3.34 and 2 at 3.46 Å). The shortest V–V distance is 3.45 Å, K–V 3.54 Å and K–K 3.73 Å.", "Formation energy: −2.366 eV per atom, from bcc K (space group Im-3m), bcc V (space group Im-3m) and O₂ molecules.", "Magnetism: no moments survive from a start with parallel spins.", "Band gap (PBE): 3.01 eV, indirect, from a point near k = (0.5, 0.01, 0.35) to the zone-boundary point k = (0.5, 0, 0). The least direct gap is 3.03 eV, at the zone-boundary point k = (0.5, 0, 0). Here k is in the reciprocal axes of the conventional cell."]}, "run_times": {"this_calculation": ["PBE single point, 2 runs (20 atoms): 12 s (36 k-points, spin-polarised) and 15 s (120 k-points) on 4 vCPUs (AMD EPYC).", "PBE relaxation (20 atoms, 36 k-points, 7 steps): 15 s on 4 vCPUs (AMD EPYC).", "PBE single point with band energies (20 atoms, 36 k-points, bands at 71 k-points): 8 s on 16 vCPUs (Intel Xeon).", "PBE single point with band energies, 2 runs (20 atoms, 36 k-points): 10 s (bands at 24 k-points) and 12 s (bands at 29 k-points) on 4 vCPUs (AMD EPYC).", "Together these used 6.4 vCPU-minutes."]}}